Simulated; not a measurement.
{"property": "migration barrier, by several methods", "host": "ZnS", "host_structure": "zinc-blende", "defect": "interstitial O", "charge": 0, "unpaired_electrons": 0, "definition": "The highest point of the lowest path that was found on which the guest can travel without end in at least one direction, counted from the defect's lowest form (a form is a relaxed local minimum), at a fixed charge and spin. As for diffusion in equilibrium, the path needn't pass through that form, though a guest that starts there has to get out of it first. The guest may take a host atom's site while that atom stays beside it (within 3.3 Å for the lowest form, unless the path has a lower one, and about 4.7 Å on the way, or 0.3 Å more in the larger cell). It leaves out the energy to form the defect, and any trapping at others. That path is r²SCAN's, for travel in all three dimensions. A rough first look in r²SCAN tried the charges +2, 0 and −2, and set aside +2, for which it had no lowest form that held its carriers. This one was taken as the lowest of the rest over part of the gap. It needn't be the stable one at a given Fermi level.", "in_every_method": "The structures are r²SCAN's, in fixed supercells on the host's r²SCAN lattice, and the other methods' values are at those. A method shares the doubts of those that it builds on. There is no zero-point, thermal or spin–orbit term, and the two functionals have no added dispersion term. The values are for supercells with no spin polarisation, and a state with opposite moments on two parts of the defect can be lower.", "check_against_measurements": "Only the two functionals were set against measurements of anything like this defect. The search can miss a lower form or path, which no later method would mend, and a measured barrier can include trapping or be along a harder direction.", "methods": [{"method": "r²SCAN", "program": "dft", "how": "Plane-wave PAW DFT, on the host's r²SCAN lattice, with the supercell fixed and all atoms free. Forms were relaxed from many starts and joined by climbing-image elastic bands, in r²SCAN at 420 eV, in 64 sites with 2×2×2 k-points. The search then went on from its low forms and hops in 216 sites with one mean-value k-point. In all it took 83 relaxations and 71 bands in r²SCAN. r²SCAN's barrier is from single points on the deciding structures, at 520 eV with 2×2×2 k-points. Those runs were made earlier, and aren't among the times below.", "known_error": "It missed 10 loosely measured barriers of interstitials, most in nitrides, by 0.43 eV on average (at worst 1.15 too low).", "barrier_eV": 1.45}, {"method": "HSE06", "program": "dft", "how": "r²SCAN's value, plus the change from r²SCAN to HSE06 in self-consistent single points, in 64 sites at 520 eV with 2×2×2 k-points.", "known_error": "With its own structures it did about as well as r²SCAN on those.", "barrier_eV": 1.69}, {"method": "RPA+ on r²SCAN's orbitals", "program": "dft", "how": "r²SCAN's value, plus the change from r²SCAN to exact exchange with random-phase correlation and a local short-range correction, evaluated once on r²SCAN's orbitals. That is for the whole cell of 64 sites at 500 eV, without the cores' correlation, at the one k-point (½, ½, 0).", "known_error": "It wasn't checked on this sort of defect, and was no nearer than r²SCAN to other guests' measured barriers. Another k-point moved its change by up to 0.24 eV in a test with a small gap, and by 0.03 or less in four others.", "barrier_eV": 1.47, "each_run_with_its_scf": ["16.5 minutes on 32 vCPUs, with 18 GiB", "14.1 minutes on 32 vCPUs, with 18 GiB"]}, {"method": "RPA+ on HSE06's orbitals", "program": "dft", "how": "HSE06's value, plus the change from HSE06 to exact exchange with random-phase correlation and a local short-range correction, evaluated once on HSE06's orbitals. That is for the whole cell of 64 sites at 500 eV, without the cores' correlation, at the one k-point (½, ½, 0).", "known_error": "It wasn't checked on this sort of defect, and was no nearer than r²SCAN to other guests' measured barriers. Other k-points moved its change by up to 0.05 eV in five hops in Si and Ge.", "barrier_eV": 1.53, "each_run_with_its_scf": ["18.4 minutes on 32 vCPUs, with 24 GiB", "19.6 minutes on 32 vCPUs, with 24 GiB"]}, {"method": "CCSD(T) embedded in RPA+", "program": "dft", "how": "The value in RPA+ on HSE06's orbitals, plus the change when coupled cluster with singles, doubles and perturbative triples replaces it for 42 electrons on and around 1 O, 2 S and 2 Zn, in the same cell and at the same k-point. It keeps about 8 to 11 virtual natural orbitals for each occupied one, with an MP2 correction for more. The rest of the crystal stays in RPA+.", "known_error": "It wasn't checked on this sort of defect, and was no nearer than r²SCAN to other guests' measured barriers. A larger region or more virtual orbitals moved it by up to 0.03 eV in five simple closed-shell hops.", "barrier_eV": 1.64, "each_run_with_its_scf_and_rpa": ["40.3 minutes on 32 vCPUs, with 34 GiB", "37.9 minutes on 32 vCPUs, with 34 GiB"]}], "warnings_in_those_runs": {"correlation_precision": "With these settings, the correlated method runs partly below double precision."}, "structures": {"about": "r²SCAN's places in the smaller cell, in Å, of the atoms near the change, at the minimum and then at the saddle, where like atoms are paired by nearness. The saddle needn't lie beside the minimum, so the arrows needn't show a single hop, and an atom's periodic image may be nearer to the guest than the place that is shown. A star marks CCSD(T)'s region.", "unit_cell_ang": [[5.389, 0.0, 0.0], [0.0, 5.389, 0.0], [0.0, 0.0, 5.389]], "supercell_ang": [[0.0, -10.778, 0.0], [-10.778, 0.0, 0.0], [0.0, 0.0, -10.778]], "atoms": ["O* 0.00 0.00 0.00 → 0.27 -0.17 -1.05", "S* 0.53 1.40 0.58 → 0.39 1.30 0.42", "Zn* -1.33 -0.43 -1.28 → -1.58 -0.17 -1.05", "S* 0.22 -1.63 -2.53 → 0.39 -1.65 -2.53", "Zn* 1.77 -0.19 1.82 → 1.63 -0.17 1.67", "Zn 1.55 -2.82 -1.05 → 1.63 -2.90 -1.06", "Zn 1.65 2.59 -1.07 → 1.63 2.55 -1.05", "Zn 1.56 -0.19 -3.76 → 1.63 -0.18 -3.78", "S -2.57 -1.62 0.27 → -2.58 -1.59 0.36", "S 2.94 -1.51 0.31 → 2.94 -1.53 0.30", "S 2.91 1.16 -2.40 → 2.94 1.18 -2.41", "Zn -1.13 2.58 1.70 → -1.13 2.54 1.66"]}, "run_times": ["r²SCAN single point, in the DFT code, 2 runs (65 atoms): 20 to 21 s each on 16 vCPUs (AMD EPYC).", "HSE06 single point, in the DFT code, 2 runs (65 atoms): 99 to 111 s each on 16 vCPUs (AMD EPYC).", "RPA+ single point on r²SCAN's orbitals, in the DFT code, 2 runs (65 atoms): 849 to 989 s each on 32 vCPUs (AMD EPYC).", "RPA+ single point on HSE06's orbitals, in the DFT code, 2 runs (65 atoms): 1,107 to 1,180 s each on 32 vCPUs (AMD EPYC).", "CCSD(T) within RPA+ single point on HSE06's orbitals, in the DFT code, 2 runs (65 atoms): 2,273 to 2,420 s each on 32 vCPUs (AMD EPYC)."]}